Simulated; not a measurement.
{"formula": "K2NaPdF6", "space_group": "I4/mmm", "property": "electric field gradients and quadrupole couplings", "method": {"name": "r²SCAN", "program": "dft", "known_error": "In our tests on 74 crystals, none a known magnet or with a U, 83 quadrupole couplings lay typically 10% from the measured ones, but small ones can be far off, and in four salts with nearly degenerate d orbitals Fe's Mössbauer splittings were mostly 1.6 to 3 times too large."}, "notes": ["The gradients are for atoms at rest. Vzz is the tensor's principal value of largest size. A coupling is the size of eQVzz/h, for the isotope's tabulated quadrupole moment Q (Stone, IAEA, INDC(NDS)-0833, 2021). A site's number counts its element's sites in the structure's order.", "The gradients are those of the magnetic state, whose order, uneven filling of the orbitals or slight distortion can give a site a gradient or an asymmetry that the structure's symmetry forbids. Where it makes a site's atoms differ, the largest is given. An NQR line leaves out the hyperfine field of that order, which would split it.", "The remaining notes are on the crystal's structure and ground state.", "r²SCAN can choose the wrong magnetic order, or give one to a crystal that really has none."], "caution": "The crystal's structure or ground state is in some doubt; see the notes after the results.", "structure": {"cell": {"a": 5.857, "c": 8.699}, "sites": [["K", "4d", 0, 0.5, 0.25], ["Na", "2a", 0, 0, 0], ["Pd", "2b", 0, 0, 0.5], ["F", "4e", 0, 0, 0.2516], ["F", "8h", 0.2641, 0.2641, 0]], "relaxed_in": "r²SCAN", "starting_structure": "a calculated one from the Materials Project"}, "values": {"sites": {"K": {"Vzz_1e21_V_per_m2": 0.59, "asymmetry": 0.0, "isotope": "39K", "quadrupole_coupling_size_MHz": 0.854, "highest_NQR_line_MHz": 0.427}, "Na": {"Vzz_1e21_V_per_m2": -0.61, "asymmetry": 0.0, "Vzz_axis": "along c (towards a neighbouring F)", "isotope": "23Na", "quadrupole_coupling_size_MHz": 1.53, "highest_NQR_line_MHz": 0.763}, "Pd": {"Vzz_1e21_V_per_m2": null}, "F1": {"Vzz_1e21_V_per_m2": 8.28, "asymmetry": 0.0}, "F2": {"Vzz_1e21_V_per_m2": 16.1, "asymmetry": 0.01}}}, "ground_state": {"method": "r²SCAN", "program": "dft", "energy_above_hull_meV_per_atom": 0, "magnetic_order": "antiferromagnetic", "kind_of_order_is_decided_in_this_method": false}, "notes_on_the_results": {"notes": ["In 10²¹ V/m², Vzz comes out as −18.5 (asymmetry 0.00) at Pd. That isn't given as a value, since it's what is left of large parts that cancel, on which our codes have disagreed.", "The remaining notes are on the crystal's structure and ground state.", "Learned potentials relaxed some other structures of this formula and put them higher, and DFT didn't calculate them, so one may still be lower.", "The magnetic order is undecided, since the lowest states are too close to rank with confidence.", "Without a U, the gap in r²SCAN of a compound with moments on an open d shell can be several times too narrow."]}, "run_times": {"this_property": ["r²SCAN single point with electric field gradients (20 atoms, 150 k-points, spin-polarised): 22 s on 16 vCPUs (Intel Xeon)."]}}